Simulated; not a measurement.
{"material": "an amorphous solid of 67.5% SiO₂, 32.5% Na₂O by moles", "nominal_atomic_percent": {"Na": 21.67, "O": 55.83, "Si": 22.5}, "how_its_cells_were_made": "The learned potential PET-MAD-S 1.6 cooled 6 melts of about 102 atoms (starting temperature 3400 to 4200 K) at 75 to 93 K/ps, with its pressure corrected to DFT's, to 45% of their starting temperature, and then to 300 K in a few ps. VASP, in r²SCAN+rVV10 without spin, then relaxed each glass's atoms and volume at 0 K. Springs kept the hot anions from pairing. So fast a quench leaves more disorder than a real glass has, and the composition may really crystallise or unmix.", "cell": "Number 4 of 6. One cell's values scatter about the glass's.", "atoms_in_the_cell": {"Na": 22, "O": 55, "Si": 22}, "structure": {"method": "A learned potential's quench, last relaxed in r²SCAN+rVV10 by our DFT code.", "cubic_cell_side_angstrom": 11.108, "positions_angstrom": {"Na": [[10.63, 4.58, 2.22], [10.17, 1.49, 9.85], [1.38, 1.96, 7.64], [8.23, 5.45, 4.42], [3.96, 10.85, 8.42], [10.97, 4.1, 10.34], [9.38, 7.5, 2.4], [4.35, 5.86, 4.28], [7.32, 9.97, 7.48], [8.08, 0.24, 4.61], [5.4, 2.22, 3.17], [6.77, 7.16, 6.5], [3.0, 8.63, 5.63], [5.39, 8.81, 10.46], [0.62, 6.22, 4.39], [0.93, 10.11, 9.07], [1.39, 9.13, 1.01], [6.98, 6.23, 9.91], [6.23, 1.37, 7.07], [9.68, 4.13, 7.25], [4.08, 3.14, 9.32], [0.87, 1.32, 1.22]], "O": [[10.26, 6.84, 7.95], [10.32, 4.38, 4.56], [3.8, 1.8, 7.37], [10.04, 8.74, 9.62], [1.53, 7.86, 8.59], [7.6, 4.84, 6.53], [2.14, 2.54, 10.7], [9.98, 2.4, 1.11], [8.94, 9.24, 0.89], [2.3, 4.82, 3.83], [8.35, 0.39, 2.17], [3.1, 5.21, 8.34], [9.28, 8.99, 7.03], [7.7, 7.8, 8.64], [5.83, 0.69, 4.74], [11.06, 10.63, 0.02], [9.82, 8.11, 4.49], [10.92, 0.45, 7.96], [3.55, 2.5, 4.58], [1.51, 4.77, 0.93], [4.84, 9.29, 3.89], [7.52, 2.88, 2.15], [10.34, 10.67, 5.44], [3.52, 6.26, 1.94], [8.5, 5.37, 1.99], [8.61, 10.89, 10.01], [1.26, 6.03, 6.64], [6.74, 9.39, 5.34], [5.65, 5.66, 8.1], [6.48, 3.31, 8.55], [9.46, 2.01, 3.71], [0.59, 8.5, 6.3], [6.43, 6.96, 4.17], [9.03, 3.33, 9.34], [4.07, 7.51, 9.01], [7.18, 4.28, 10.99], [7.24, 9.12, 2.76], [10.63, 2.13, 6.02], [4.35, 10.18, 6.39], [6.06, 10.86, 9.08], [6.61, 10.48, 0.51], [0.94, 2.47, 3.77], [2.39, 3.7, 6.38], [7.07, 1.78, 10.53], [5.51, 6.76, 0.26], [4.08, 6.86, 6.37], [8.42, 0.8, 6.81], [0.66, 4.05, 8.32], [0.86, 7.06, 2.15], [2.86, 9.5, 10.17], [2.91, 2.83, 2.12], [5.16, 3.74, 6.28], [4.02, 4.38, 0.22], [2.18, 7.08, 10.98], [5.8, 4.79, 2.06]], "Si": [[7.75, 10.11, 1.62], [6.32, 8.51, 3.98], [10.23, 9.06, 5.67], [2.7, 7.98, 9.75], [2.39, 3.27, 3.65], [7.55, 3.17, 9.83], [4.78, 5.64, 1.06], [8.89, 1.96, 2.18], [0.62, 7.29, 7.4], [1.99, 6.31, 1.34], [5.3, 10.36, 5.16], [10.63, 2.83, 4.55], [4.19, 6.35, 7.85], [3.77, 2.84, 6.18], [7.33, 4.41, 1.53], [7.03, 0.19, 10.23], [1.79, 4.72, 7.48], [9.72, 9.9, 10.71], [2.66, 3.57, 0.67], [6.31, 4.38, 7.28], [9.22, 8.06, 8.36], [10.01, 0.7, 6.67]]}}, "density": {"method": "The volume that VASP's r²SCAN+rVV10 gave after the learned potential's quench.", "known_error": "It was 4% from the measured density (root mean square) in 45 oxide glasses and dense films.", "g_per_cm3": 2.43}, "thermal_conductivity": {"method": "Calculated by the harmonic theory of Allen and Feldman, in r²SCAN+rVV10 without spin, by our plane-wave PAW DFT code. That relaxed the cell's atoms again at its volume, to 0.003 eV/Å, and found its force constants by perturbation theory, at 500 eV and Γ. They were interpolated to 4×4×4 wavevectors, with the long-ranged forces of the Born charges. A mode's diffusivity sums its couplings to the others by the heat flux, and we gave that sum's delta function a Gaussian's standard deviation of 1.2 meV, which is four spacings of the lower half of the modes. The modes have Bose–Einstein statistics, and the structure is frozen at every temperature. Anharmonicity, the long free paths of sound waves, any electrons' heat and a film's interfaces are left out.", "known_error": "It usually reads low, and it failed its check on films. For about 55 bulk oxide glasses at room temperature, it gave a median 0.8 of the measured value, and 0.65 to 1.1 for eight in ten. About a quarter of those were measured as diffusivities, which we multiplied by our own heat capacities. For 19 oxide and nitride films the median was 0.8 too, but that range was 0.5 to 1.6, and it predicted the changes between one laboratory's films no better than assuming none. In–Zn and In–Ga–Zn oxides read 0.45 to 0.75, and no oxide of Hf or Zr could be checked. Other temperatures are nearly unchecked, and the cold values can be much lower still, as Si₃N₄'s was at 100 K.", "at_300_k_w_per_m_k": 0.712, "along_x_y_and_z_at_300_k_w_per_m_k": [0.719, 0.662, 0.755], "by_temperature_w_per_m_k": {"100 K": 0.408, "150 K": 0.536, "200 K": 0.616, "250 K": 0.671, "300 K": 0.712, "400 K": 0.767, "500 K": 0.802, "600 K": 0.825}}, "dielectric_response": {"method": "Perturbation theory in r²SCAN+rVV10 by our DFT code, on a shifted 2×2×2 mesh, with the ions' part from the harmonic modes at Γ. One soft mode can dominate that part in a cell.", "known_error": "These weren't themselves checked against measurements. In 356 oxide cells both constants were a median 2% above those of a method in VASP, whose static constant erred by about 25% against measured oxides. That one was 1.6 to 1.8 times too high for five of nine films with much La or Zr, and only 0.4 to 0.6 of the four highest measured constants, those of Nb₂O₅, SrTa₂O₆, LaLuO₃ and a bismuth borate.", "electronic_dielectric_constant": 2.24, "static_dielectric_constant": 7.06, "mean_born_charges_e": {"Na": 1.05, "O": -1.58, "Si": 2.9}}, "run_times": ["r²SCAN+rVV10 relaxation, perturbation theory with a field and Allen–Feldman sums in our DFT code (99 atoms): 534 s on 16 vCPUs (AMD EPYC)."]}